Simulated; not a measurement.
{"material": "amorphous Mo₇₇Co₂₃", "nominal_atomic_percent": {"Co": 23.0, "Mo": 77.0}, "how_its_cells_were_made": "The learned potential PET-OMat-S 1.0 cooled 6 melts of about 100 atoms (starting temperature 2000 to 2200 K) at 16 to 47 K/ps, with its pressure corrected to DFT's, to 45% of their starting temperature, and then to 300 K in a few ps. VASP, in r²SCAN at one k-point, with collinear spin from a ferromagnetic start, then relaxed each glass's atoms and volume at 0 K. So fast a quench leaves more disorder than a real glass has, and the composition may really crystallise or unmix.", "cell": "Number 2 of 6. One cell's values scatter about the glass's.", "atoms_in_the_cell": {"Co": 24, "Mo": 79}, "structure": {"method": "A learned potential's quench, relaxed in r²SCAN by VASP.", "cubic_cell_side_angstrom": 11.499, "positions_angstrom": {"Co": [[5.98, 0.44, 3.92], [1.1, 10.82, 2.78], [4.15, 8.66, 0.59], [3.75, 2.49, 8.37], [7.6, 3.09, 6.89], [7.46, 2.26, 4.54], [2.8, 3.97, 11.34], [9.8, 10.67, 2.72], [9.28, 8.67, 4.25], [0.78, 4.66, 1.04], [9.44, 10.74, 7.41], [10.99, 8.43, 2.7], [1.11, 6.59, 2.52], [1.82, 8.72, 1.56], [8.45, 6.82, 5.56], [5.14, 3.74, 10.08], [4.86, 0.9, 1.7], [0.29, 3.38, 6.05], [1.32, 0.42, 0.16], [2.45, 1.45, 6.48], [7.04, 4.29, 11.48], [10.47, 3.23, 1.8], [9.68, 1.84, 3.52], [6.16, 7.9, 1.72]], "Mo": [[0.45, 4.13, 3.48], [2.29, 2.15, 1.86], [2.54, 2.99, 4.44], [1.1, 7.47, 9.03], [4.99, 2.24, 5.88], [0.69, 5.1, 10.09], [0.38, 1.09, 4.41], [10.26, 5.84, 2.1], [7.04, 0.47, 6.62], [1.83, 9.39, 10.58], [7.77, 9.23, 6.2], [9.73, 8.96, 9.91], [0.47, 2.61, 11.06], [4.42, 0.11, 7.8], [2.07, 0.31, 9.13], [6.21, 6.63, 6.63], [3.39, 0.61, 3.86], [4.22, 9.78, 3.11], [5.19, 2.83, 3.4], [9.58, 1.93, 6.09], [0.56, 5.48, 7.37], [11.24, 9.91, 0.64], [6.63, 8.53, 10.73], [6.94, 4.68, 4.89], [8.72, 11.0, 11.43], [10.0, 6.19, 9.2], [4.98, 3.26, 0.96], [1.99, 5.87, 4.84], [1.24, 8.03, 6.39], [8.03, 7.57, 8.45], [4.87, 6.09, 0.16], [10.94, 6.61, 4.74], [5.33, 10.29, 5.57], [10.84, 0.91, 1.45], [9.12, 2.13, 11.26], [10.3, 3.27, 8.68], [10.94, 0.22, 9.9], [3.51, 6.61, 7.38], [4.42, 5.19, 4.86], [0.35, 9.95, 8.11], [11.05, 10.13, 5.25], [8.1, 6.53, 11.43], [3.06, 9.44, 7.89], [6.61, 1.5, 11.21], [6.14, 7.62, 4.29], [2.33, 10.62, 5.65], [8.62, 11.38, 4.73], [9.45, 4.23, 4.4], [8.19, 6.7, 3.09], [7.8, 4.2, 9.19], [7.21, 9.79, 3.24], [3.59, 1.67, 10.71], [3.86, 8.05, 5.42], [1.6, 8.61, 3.98], [8.67, 1.24, 8.84], [10.23, 8.02, 7.11], [2.8, 4.03, 6.73], [7.98, 3.72, 2.18], [9.38, 5.07, 6.87], [2.32, 6.66, 0.21], [11.21, 7.33, 0.08], [9.79, 4.59, 11.31], [4.71, 10.71, 10.25], [3.04, 4.72, 2.27], [7.23, 10.57, 9.21], [3.92, 7.85, 9.79], [5.93, 6.17, 9.28], [5.93, 5.42, 2.41], [1.31, 2.82, 8.6], [5.63, 8.89, 7.89], [0.05, 0.86, 7.11], [3.75, 7.17, 2.71], [7.66, 1.03, 2.15], [6.16, 10.42, 0.93], [3.13, 10.89, 1.04], [6.09, 1.84, 8.74], [5.45, 4.26, 7.51], [3.19, 5.04, 9.24], [8.75, 8.67, 1.32]]}}, "density": {"method": "The volume that VASP's r²SCAN gave after the learned potential's quench.", "known_error": "Against 31 measured amorphous metals it was 3% high on average, and its root-mean-square error in a change was 9%.", "g_per_cm3": 9.82}}